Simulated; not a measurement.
{"material": "Pt₂Sn₃ on 6H-SiC(000-1)", "family": "contacts to silicon carbide", "design": {"semiconductor": "6H-SiC", "face": "(000-1)", "contact": "Pt2Sn3"}, "name": "Pt₂Sn₃ on 6H-SiC(000-1)", "semiconductor": "6H-SiC", "semiconductor_face": "(000-1)", "contact": "Pt2Sn3", "contact_structure": "relaxed from COD 1522860", "contact_space_group": "P6_3/mmc", "spin": "none, so any magnetic order is left out", "terminating_element": null, "segregated_element": null, "method": "Periodic cells of alternating semiconductor and contact, each with two interfaces and its own orientation of the contact, which takes the strain. The learned potential PET-MAD chose each cell's endings and arrangement. Our DFT code then relaxed all but the semiconductor's middle in r²SCAN (PAW, 480 eV). A barrier joins r²SCAN's Fermi level to the bulk's HSE06 band edges through the electrostatic potential in that middle, with spin–orbit coupling in the valence edge. It is the named face's, and the interface energy is the mean of that face's and the opposite one's. The interface energy is against the bulk semiconductor and the strained contact, whose strain energy is the learned potential's, at the chemical potentials given, which are in the middle of any range that is left free, and against the pure element for any added atoms. That with no reservoir has each cell at the potentials that favour it least, of those that the two crystals allow. A relaxation has settled once its forces are under 0.12 eV/Å and the next step promises under 0.03 eV, or once they are under 0.35 eV/Å and two steps have gained under 0.03 eV.", "check_against_measurements": {"summary": "This method failed its comparison with measurements on such contacts. Against 8 published barriers of cleanly laid or reacted contacts on bare 6H-SiC, it was 0.39 eV off (root mean square), and 0.18 eV too high on average. Seven more, on oxygen-covered 3C-SiC, were 0.71 eV too low. Over all 15, the difference between two contacts was 0.51 eV off, which is worse than the 0.41 eV of predicting none, and had the right sign in only 12 of 23 pairs that differ by 0.2 eV or more. Most compounds, and interface energies, are unchecked. The calculated gaps are 0.11 to 0.14 eV under the measured ones in Hara's thesis (Kyoto University). So these values are this method's, and aren't known to be a real contact's.", "properties": {}}, "notes": ["on this polar face the barrier is rough, as the potential's slope in the semiconductor's middle is followed in a straight line to the face", "every interface is clean and at 0 K; the search lets the outer 3 to 4 Å of each crystal mix, which for a reactive metal can take up most or all of the contact, as that may be only 11 Å thick", "the search is short and can miss the lowest arrangement, and the barriers have no image lowering or band bending", "the k-mesh is shifted to leave out the zone's centre, so states at a band's very edge aren't sampled; a negative barrier means that the Fermi level lies in the band, and its size is rough", "VASP supplied the band edges' small steps from the k-mesh to the true extrema, and the spin–orbit shift", "the search could add or remove outer atoms, so the element that meets the contact needn't be the one that usually ends this face"], "electron_barrier_eV": 1.08, "hole_barrier_eV": 1.83, "hse06_band_gap_eV": 2.91, "interface_energy_J_per_m2": 1.11, "interface_energy_with_no_reservoir_J_per_m2": 1.86, "values_are": "means over the cells", "cells_without_a_result": 0, "barrier_standard_error_eV": 0.19, "barrier_standard_error_is": "from the 0.27 eV by which such a contact's cells usually scatter", "chemical_potentials_against_the_elements_eV": {"Si": -0.36, "C": -0.36, "Pt": -0.73, "Sn": -0.49}, "cells": [{"contact_face": "(0001)", "contact_strains_percent": [5.6, 5.6], "area_angstrom2": 73.8, "formula": "C72Pt35Si82Sn44", "electron_barrier_eV": 1.21, "hole_barrier_eV": 1.7, "interface_energy_J_per_m2": 1.2, "rough_electron_barrier_at_the_opposite_face_eV": 1.34, "k_mesh": [4, 4, 1], "largest_force_eV_per_angstrom": 0.081, "relaxation_settled": true, "thickest_mixed_layer_angstrom": 0.3, "contact_atoms": 79, "contact_atoms_over_3.6_angstrom_from_the_semiconductors": 60, "structure_from_the_learned_potential": {"lattice_angstrom": [[9.23, 0.0, 0.0], [4.615, 7.993, 0.0], [1.179, 2.005, 46.497]], "species": ["Sn", "Sn", "Sn", "Sn", "Sn", "Sn", "Sn", "Sn", "Pt", "Pt", "Pt", "Pt", "Si", "Pt", "Si", "Si", "Si", "Si", "Si", "Si", "Si", "Si", "Si", "C", "C", "C", "C", "C", "C", "C", "C", "C", "Si", "Si", "Si", "Si", "Si", "Si", "Si", "Si", "Si", "C", "C", "C", "C", "C", "C", "C", "C", "C", "Si", "Si", "Si", "Si", "Si", "Si", "Si", "Si", "Si", "C", "C", "C", "C", "C", "C", "C", "C", "C", "Si", "Si", "Si", "Si", "Si", "Si", "Si", "Si", "Si", "C", "C", "C", "C", "C", "C", "C", "C", "C", "Si", "Si", "Si", "Si", "Si", "Si", "Si", "Si", "Si", "C", "C", "C", "C", "C", "C", "C", "C", "C", "Si", "Si", "Si", "Si", "Si", "Si", "Si", "Si", "Si", "C", "C", "C", "C", "C", "C", "C", "C", "C", "Si", "Si", "Si", "Si", "Si", "Si", "Si", "Si", "Si", "C", "C", "C", "C", "C", "C", "C", "C", "C", "Si", "Si", "Si", "Si", "Si", "Si", "Si", "Si", "Si", "C", "C", "C", "C", "C", "C", "C", "C", "C", "Si", "Si", "Si", "Si", "Si", "Si", "Si", "Si", "Si", "Pt", "Pt", "Pt", "Pt", "Pt", "Pt", "Sn", "Sn", "Sn", "Sn", "Pt", "Pt", "Pt", "Pt", "Sn", "Sn", "Sn", "Sn", "Sn", "Sn", "Sn", "Sn", "Pt", "Pt", "Pt", "Pt", "Sn", "Sn", "Sn", "Sn", "Pt", "Pt", "Pt", "Pt", "Sn", "Sn", "Sn", "Sn", "Sn", "Sn", "Sn", "Sn", "Pt", "Pt", "Pt", "Pt", "Sn", "Sn", "Sn", "Sn", "Pt", "Pt", "Pt", "Pt", "Sn", "Sn", "Sn", "Sn", "Sn", "Sn", "Sn", "Sn", "Pt", "Pt", "Pt", "Pt"], "cartesian_positions_angstrom": [[8.72, 6.809, -15.581], [4.122, 6.82, -15.45], [6.431, 2.818, -15.455], [1.824, 2.828, -15.439], [8.808, 4.23, -13.558], [1.917, 0.188, -13.554], [6.26, 0.06, -13.478], [4.113, 4.146, -13.366], [8.673, 6.782, -12.825], [13.283, 7.126, -12.761], [6.649, 2.61, -12.766], [1.831, 2.838, -12.604], [8.807, 1.537, -12.555], [6.253, 5.384, -12.192], [10.798, 4.334, -10.53], [2.999, 1.855, -10.53], [9.196, 7.086, -10.506], [6.183, 1.838, -10.456], [12.374, 7.102, -10.454], [9.186, 1.753, -10.329], [6.154, 7.012, -10.333], [7.613, 4.491, -10.329], [4.735, 4.511, -10.304], [4.587, 0.921, -9.932], [10.781, 6.179, -9.931], [9.205, 3.568, -9.819], [1.537, 0.862, -9.819], [3.135, 3.588, -9.792], [7.647, 0.865, -9.73], [7.723, 6.238, -9.655], [4.61, 6.236, -9.631], [6.168, 3.543, -9.631], [10.77, 6.202, -7.962], [4.601, 0.9, -7.962], [9.224, 3.563, -7.896], [1.543, 0.88, -7.897], [3.096, 3.565, -7.889], [7.677, 0.881, -7.866], [7.702, 6.224, -7.809], [4.612, 6.226, -7.788], [6.159, 3.548, -7.788], [10.741, 7.979, -7.301], [1.543, 2.669, -7.296], [3.084, 0.019, -7.257], [9.249, 5.327, -7.256], [12.291, 5.331, -7.247], [4.609, 2.652, -7.247], [9.23, 0.017, -7.23], [7.705, 2.658, -7.23], [6.159, 5.333, -7.194], [0.001, 0.009, -5.342], [1.541, 2.666, -5.373], [3.067, 5.33, -5.351], [3.082, 0.012, -5.356], [4.61, 2.656, -5.351], [6.157, 5.331, -5.32], [6.141, -0.006, -5.379], [7.7, 2.661, -5.342], [9.242, 5.328, -5.356], [7.682, 0.882, -4.724], [9.237, 3.552, -4.722], [10.768, 6.22, -4.72], [1.541, 0.894, -4.722], [3.074, 3.552, -4.724], [4.61, 6.22, -4.715], [4.618, 0.886, -4.72], [6.153, 3.547, -4.715], [7.701, 6.223, -4.72], [7.692, 0.888, -2.831], [9.23, 3.553, -2.831], [10.768, 6.217, -2.831], [1.538, 0.888, -2.831], [3.077, 3.553, -2.831], [4.615, 6.217, -2.831], [4.615, 0.888, -2.831], [6.153, 3.553, -2.831], [7.692, 6.217, -2.831], [6.153, 1.776, -2.204], [7.692, 4.441, -2.204], [9.23, 7.105, -2.204], [9.23, 1.776, -2.204], [10.768, 4.441, -2.204], [12.307, 7.105, -2.204], [3.077, 1.776, -2.204], [4.615, 4.441, -2.204], [6.153, 7.105, -2.204], [6.153, 1.776, -0.317], [7.692, 4.441, -0.317], [9.23, 7.105, -0.317], [9.23, 1.776, -0.317], [10.768, 4.441, -0.317], [12.307, 7.105, -0.317], [3.077, 1.776, -0.317], [4.615, 4.441, -0.317], [6.153, 7.105, -0.317], [0.0, 0.0, 0.307], [1.538, 2.664, 0.307], [3.077, 5.329, 0.307], [3.077, 0.0, 0.307], [4.615, 2.664, 0.307], [6.153, 5.329, 0.307], [6.153, 0.0, 0.307], [7.692, 2.664, 0.307], [9.23, 5.329, 0.307], [0.0, 0.0, 2.2], [1.538, 2.664, 2.2], [3.077, 5.329, 2.2], [3.077, 0.0, 2.2], [4.615, 2.664, 2.2], [6.153, 5.329, 2.2], [6.153, 0.0, 2.2], [7.692, 2.664, 2.2], [9.23, 5.329, 2.2], [6.153, 1.776, 2.831], [7.692, 4.441, 2.831], [9.23, 7.105, 2.831], [9.23, 1.776, 2.831], [10.768, 4.441, 2.831], [12.307, 7.105, 2.831], [3.077, 1.776, 2.831], [4.615, 4.441, 2.831], [6.153, 7.105, 2.831], [6.15, 1.772, 4.719], [7.694, 4.435, 4.724], [9.229, 7.104, 4.709], [9.228, 1.779, 4.724], [10.764, 4.436, 4.721], [12.304, 7.106, 4.711], [3.077, 1.773, 4.709], [4.616, 4.436, 4.711], [6.16, 7.106, 4.714], [7.688, 0.888, 5.358], [9.228, 3.549, 5.39], [10.762, 6.219, 5.336], [1.54, 0.894, 5.347], [3.078, 3.543, 5.336], [4.619, 6.218, 5.324], [4.61, 0.883, 5.348], [6.154, 3.546, 5.358], [7.7, 6.211, 5.348], [4.617, 6.216, 7.197], [10.764, 6.218, 7.216], [3.078, 3.544, 7.215], [1.542, 0.899, 7.234], [7.705, 6.21, 7.235], [6.144, 3.548, 7.246], [7.684, 0.879, 7.246], [4.606, 0.879, 7.236], [9.23, 3.549, 7.303], [3.086, 5.331, 7.768], [0.002, -0.007, 7.829], [6.15, 5.33, 7.832], [7.683, 7.984, 7.854], [4.603, 2.665, 7.867], [10.766, 7.978, 7.869], [9.242, 5.335, 7.913], [1.553, 2.666, 7.913], [7.67, 2.65, 7.923], [12.013, 5.152, 9.598], [4.895, 7.907, 9.679], [6.213, 5.615, 9.682], [7.319, 7.773, 9.703], [4.82, 2.405, 9.731], [6.035, 0.302, 9.734], [9.647, 5.397, 9.797], [1.809, 2.987, 9.798], [7.531, 2.572, 9.812], [4.294, 6.036, 11.026], [9.169, 3.518, 11.135], [3.106, 1.61, 11.148], [9.106, 7.206, 11.15], [6.061, 3.845, 11.168], [7.904, 0.668, 11.169], [5.681, 1.494, 12.848], [0.853, 1.444, 12.851], [7.833, 5.335, 12.856], [12.275, 5.296, 13.161], [3.315, 0.126, 13.702], [10.03, 4.004, 14.005], [5.514, 4.094, 13.991], [7.855, 0.039, 13.987], [3.209, 2.676, 14.807], [5.593, 6.769, 14.758], [7.795, 2.71, 14.903], [10.088, 6.752, 14.808], [5.488, 4.094, 16.73], [3.225, 0.073, 16.682], [10.109, 4.05, 16.758], [7.84, 0.022, 16.73], [3.241, 2.741, 17.505], [5.603, 6.772, 17.484], [7.823, 2.727, 17.569], [10.16, 6.75, 17.508], [2.978, 5.243, 18.935], [0.697, 1.258, 18.923], [7.614, 5.263, 18.92], [5.347, 1.288, 18.887], [2.874, 2.498, 20.242], [5.173, 6.491, 20.215], [7.495, 2.492, 20.291], [9.794, 6.481, 20.242], [5.205, 3.847, 21.074], [2.897, -0.15, 21.059], [9.819, 3.841, 21.08], [7.505, -0.156, 21.074], [2.899, 2.503, 22.964], [5.2, 6.506, 22.944], [7.509, 2.501, 22.992], [9.809, 6.502, 22.96], [5.196, 3.888, 23.797], [2.882, -0.124, 23.79], [9.819, 3.88, 23.797], [7.498, -0.133, 23.798], [2.922, 4.996, 25.128], [0.613, 0.981, 25.142], [7.539, 4.988, 25.138], [5.225, 0.982, 25.145], [5.313, 3.472, 26.528], [3.004, -0.523, 26.528], [9.914, 3.47, 26.524], [7.631, -0.527, 26.533], [2.986, 2.176, 27.282], [5.302, 6.16, 27.299], [7.601, 2.163, 27.295], [9.918, 6.162, 27.285], [5.305, 3.516, 29.217], [2.979, -0.506, 29.216], [9.899, 3.488, 29.215], [7.63, -0.506, 29.22], [2.983, 2.182, 30.092], [5.307, 6.161, 30.158], [7.6, 2.156, 30.136], [9.928, 6.142, 30.092]]}, "structure_relaxed_in_r2scan": {"lattice_angstrom": [[9.23, 0.0, 0.0], [4.615, 7.993, 0.0], [1.111, 2.043, 46.438]], "species": ["Sn", "Sn", "Sn", "Sn", "Sn", "Sn", "Sn", "Sn", "Pt", "Pt", "Pt", "Pt", "Si", "Pt", "Si", "Si", "Si", "Si", "Si", "Si", "Si", "Si", "Si", "C", "C", "C", "C", "C", "C", "C", "C", "C", "Si", "Si", "Si", "Si", "Si", "Si", "Si", "Si", "Si", "C", "C", "C", "C", "C", "C", "C", "C", "C", "Si", "Si", "Si", "Si", "Si", "Si", "Si", "Si", "Si", "C", "C", "C", "C", "C", "C", "C", "C", "C", "Si", "Si", "Si", "Si", "Si", "Si", "Si", "Si", "Si", "C", "C", "C", "C", "C", "C", "C", "C", "C", "Si", "Si", "Si", "Si", "Si", "Si", "Si", "Si", "Si", "C", "C", "C", "C", "C", "C", "C", "C", "C", "Si", "Si", "Si", "Si", "Si", "Si", "Si", "Si", "Si", "C", "C", "C", "C", "C", "C", "C", "C", "C", "Si", "Si", "Si", "Si", "Si", "Si", "Si", "Si", "Si", "C", "C", "C", "C", "C", "C", "C", "C", "C", "Si", "Si", "Si", "Si", "Si", "Si", "Si", "Si", "Si", "C", "C", "C", "C", "C", "C", "C", "C", "C", "Si", "Si", "Si", "Si", "Si", "Si", "Si", "Si", "Si", "Pt", "Pt", "Pt", "Pt", "Pt", "Pt", "Sn", "Sn", "Sn", "Sn", "Pt", "Pt", "Pt", "Pt", "Sn", "Sn", "Sn", "Sn", "Sn", "Sn", "Sn", "Sn", "Pt", "Pt", "Pt", "Pt", "Sn", "Sn", "Sn", "Sn", "Pt", "Pt", "Pt", "Pt", "Sn", "Sn", "Sn", "Sn", "Sn", "Sn", "Sn", "Sn", "Pt", "Pt", "Pt", "Pt", "Sn", "Sn", "Sn", "Sn", "Pt", "Pt", "Pt", "Pt", "Sn", "Sn", "Sn", "Sn", "Sn", "Sn", "Sn", "Sn", "Pt", "Pt", "Pt", "Pt"], "cartesian_positions_angstrom": [[8.756, 6.826, -15.553], [4.179, 6.819, -15.394], [6.469, 2.862, -15.401], [1.875, 2.851, -15.432], [8.865, 4.249, -13.518], [1.959, 0.232, -13.517], [6.3, 0.079, -13.436], [4.143, 4.157, -13.271], [8.709, 6.807, -12.816], [13.322, 7.147, -12.698], [6.691, 2.628, -12.706], [1.869, 2.858, -12.594], [8.866, 1.566, -12.545], [6.306, 5.419, -12.218], [10.789, 4.33, -10.517], [2.987, 1.853, -10.514], [9.191, 7.085, -10.506], [6.176, 1.833, -10.442], [12.366, 7.102, -10.438], [9.172, 1.746, -10.319], [6.134, 7.032, -10.352], [7.617, 4.465, -10.352], [4.704, 4.495, -10.305], [4.581, 0.916, -9.932], [10.774, 6.178, -9.933], [9.199, 3.562, -9.804], [1.528, 0.86, -9.804], [3.127, 3.584, -9.772], [7.635, 0.859, -9.722], [7.706, 6.228, -9.689], [4.602, 6.227, -9.642], [6.154, 3.54, -9.644], [10.764, 6.199, -7.957], [4.595, 0.896, -7.957], [9.214, 3.561, -7.896], [1.535, 0.872, -7.896], [3.092, 3.563, -7.879], [7.662, 0.873, -7.866], [7.693, 6.219, -7.833], [4.606, 6.223, -7.798], [6.152, 3.544, -7.799], [10.732, 7.974, -7.289], [1.535, 2.664, -7.287], [3.076, 0.011, -7.256], [9.238, 5.326, -7.257], [12.286, 5.33, -7.24], [4.605, 2.648, -7.24], [9.22, 0.012, -7.228], [7.696, 2.653, -7.228], [6.153, 5.33, -7.201], [-0.004, 0.006, -5.345], [1.535, 2.663, -5.37], [3.063, 5.329, -5.35], [3.076, 0.007, -5.36], [4.608, 2.654, -5.35], [6.153, 5.329, -5.329], [6.136, -0.009, -5.374], [7.695, 2.66, -5.345], [9.235, 5.327, -5.36], [7.68, 0.882, -4.722], [9.232, 3.552, -4.72], [10.762, 6.217, -4.718], [1.538, 0.891, -4.72], [3.072, 3.55, -4.723], [4.609, 6.218, -4.714], [4.612, 0.884, -4.718], [6.15, 3.548, -4.714], [7.696, 6.221, -4.719], [7.692, 0.888, -2.831], [9.23, 3.553, -2.831], [10.768, 6.217, -2.831], [1.538, 0.888, -2.831], [3.077, 3.553, -2.831], [4.615, 6.217, -2.831], [4.615, 0.888, -2.831], [6.153, 3.553, -2.831], [7.692, 6.217, -2.831], [6.153, 1.776, -2.204], [7.692, 4.441, -2.204], [9.23, 7.105, -2.204], [9.23, 1.776, -2.204], [10.768, 4.441, -2.204], [12.307, 7.105, -2.204], [3.077, 1.776, -2.204], [4.615, 4.441, -2.204], [6.153, 7.105, -2.204], [6.153, 1.776, -0.317], [7.692, 4.441, -0.317], [9.23, 7.105, -0.317], [9.23, 1.776, -0.317], [10.768, 4.441, -0.317], [12.307, 7.105, -0.317], [3.077, 1.776, -0.317], [4.615, 4.441, -0.317], [6.153, 7.105, -0.317], [0.0, 0.0, 0.307], [1.538, 2.664, 0.307], [3.077, 5.329, 0.307], [3.077, 0.0, 0.307], [4.615, 2.664, 0.307], [6.153, 5.329, 0.307], [6.153, 0.0, 0.307], [7.692, 2.664, 0.307], [9.23, 5.329, 0.307], [0.0, 0.0, 2.2], [1.538, 2.664, 2.2], [3.077, 5.329, 2.2], [3.077, 0.0, 2.2], [4.615, 2.664, 2.2], [6.153, 5.329, 2.2], [6.153, 0.0, 2.2], [7.692, 2.664, 2.2], [9.23, 5.329, 2.2], [6.153, 1.776, 2.831], [7.692, 4.441, 2.831], [9.23, 7.105, 2.831], [9.23, 1.776, 2.831], [10.768, 4.441, 2.831], [12.307, 7.105, 2.831], [3.077, 1.776, 2.831], [4.615, 4.441, 2.831], [6.153, 7.105, 2.831], [6.153, 1.775, 4.725], [7.695, 4.439, 4.729], [9.23, 7.106, 4.712], [9.231, 1.78, 4.729], [10.768, 4.439, 4.724], [12.308, 7.109, 4.716], [3.078, 1.775, 4.712], [4.619, 4.439, 4.716], [6.16, 7.108, 4.717], [7.691, 0.892, 5.361], [9.23, 3.552, 5.382], [10.764, 6.224, 5.33], [1.542, 0.894, 5.344], [3.081, 3.544, 5.329], [4.621, 6.22, 5.324], [4.612, 0.885, 5.348], [6.156, 3.548, 5.361], [7.701, 6.216, 5.345], [4.619, 6.218, 7.2], [10.773, 6.225, 7.211], [3.088, 3.55, 7.21], [1.546, 0.901, 7.233], [7.708, 6.215, 7.234], [6.15, 3.551, 7.259], [7.689, 0.884, 7.258], [4.61, 0.884, 7.24], [9.24, 3.557, 7.297], [3.087, 5.333, 7.761], [0.008, -0.005, 7.83], [6.154, 5.337, 7.832], [7.685, 7.988, 7.856], [4.609, 2.666, 7.872], [10.768, 7.984, 7.873], [9.248, 5.344, 7.896], [1.562, 2.67, 7.895], [7.683, 2.658, 7.924], [12.001, 5.15, 9.591], [4.886, 7.909, 9.685], [6.213, 5.604, 9.688], [7.313, 7.777, 9.704], [4.784, 2.394, 9.749], [6.004, 0.278, 9.75], [9.661, 5.439, 9.775], [1.851, 2.978, 9.773], [7.616, 2.619, 9.812], [4.292, 6.032, 11.003], [9.245, 3.557, 11.13], [3.063, 1.59, 11.169], [9.059, 7.182, 11.168], [6.088, 3.814, 11.136], [7.889, 0.698, 11.136], [5.621, 1.465, 12.801], [0.797, 1.424, 12.874], [7.79, 5.3, 12.877], [12.254, 5.292, 13.141], [3.262, 0.104, 13.704], [10.022, 4.006, 14.005], [5.471, 4.061, 13.989], [7.795, 0.032, 13.992], [3.182, 2.675, 14.795], [5.543, 6.749, 14.765], [7.754, 2.693, 14.898], [10.064, 6.743, 14.797], [5.459, 4.08, 16.72], [3.189, 0.066, 16.62], [10.075, 4.044, 16.724], [7.806, 0.014, 16.724], [3.178, 2.731, 17.485], [5.565, 6.761, 17.479], [7.784, 2.721, 17.552], [10.102, 6.725, 17.488], [2.982, 5.217, 18.928], [0.716, 1.256, 18.901], [7.635, 5.248, 18.905], [5.336, 1.258, 18.9], [2.914, 2.448, 20.238], [5.21, 6.425, 20.202], [7.538, 2.439, 20.28], [9.838, 6.427, 20.237], [5.237, 3.788, 21.092], [2.933, -0.194, 21.07], [9.848, 3.793, 21.099], [7.537, -0.202, 21.087], [2.949, 2.474, 22.946], [5.256, 6.468, 22.918], [7.567, 2.468, 22.97], [9.868, 6.462, 22.941], [5.253, 3.837, 23.802], [2.94, -0.176, 23.783], [9.878, 3.827, 23.811], [7.566, -0.188, 23.801], [2.954, 5.037, 25.08], [0.629, 1.008, 25.117], [7.552, 4.99, 25.124], [5.267, 1.005, 25.143], [5.294, 3.522, 26.552], [2.973, -0.46, 26.521], [9.869, 3.515, 26.542], [7.588, -0.466, 26.554], [2.962, 2.224, 27.297], [5.286, 6.204, 27.32], [7.584, 2.2, 27.357], [9.894, 6.19, 27.3], [5.286, 3.574, 29.224], [2.959, -0.442, 29.194], [9.873, 3.543, 29.221], [7.607, -0.448, 29.225], [2.948, 2.233, 30.078], [5.287, 6.224, 30.154], [7.591, 2.223, 30.174], [9.888, 6.202, 30.075]]}}, {"contact_face": "(0001)", "contact_strains_percent": [-6.9, -6.9], "area_angstrom2": 57.4, "formula": "C56Pt27Si63Sn36", "electron_barrier_eV": 0.94, "hole_barrier_eV": 1.97, "interface_energy_J_per_m2": 1.02, "rough_electron_barrier_at_the_opposite_face_eV": 1.52, "k_mesh": [4, 4, 1], "largest_force_eV_per_angstrom": 0.078, "relaxation_settled": true, "thickest_mixed_layer_angstrom": 0.0, "contact_atoms": 63, "contact_atoms_over_3.6_angstrom_from_the_semiconductors": 48, "structure_from_the_learned_potential": {"lattice_angstrom": [[6.153, 5.329, 0.0], [-7.692, 2.664, 0.0], [-5.88, -1.15, 45.138]], "species": ["Sn", "Sn", "Sn", "Sn", "Sn", "Pt", "Sn", "Pt", "Sn", "Sn", "Pt", "Si", "Si", "Si", "Si", "Si", "Si", "Si", "C", "C", "C", "C", "C", "C", "C", "Si", "Si", "Si", "Si", "Si", "Si", "Si", "C", "C", "C", "C", "C", "C", "C", "Si", "Si", "Si", "Si", "Si", "Si", "Si", "C", "C", "C", "C", "C", "C", "C", "Si", "Si", "Si", "Si", "Si", "Si", "Si", "C", "C", "C", "C", "C", "C", "C", "Si", "Si", "Si", "Si", "Si", "Si", "Si", "C", "C", "C", "C", "C", "C", "C", "Si", "Si", "Si", "Si", "Si", "Si", "Si", "C", "C", "C", "C", "C", "C", "C", "Si", "Si", "Si", "Si", "Si", "Si", "Si", "C", "C", "C", "C", "C", "C", "C", "Si", "Si", "Si", "Si", "Si", "Si", "Si", "C", "C", "C", "C", "C", "C", "C", "Si", "Si", "Si", "Si", "Si", "Si", "Si", "Pt", "Pt", "Pt", "Pt", "Sn", "Sn", "Sn", "Sn", "Pt", "Pt", "Pt", "Pt", "Sn", "Sn", "Sn", "Sn", "Sn", "Sn", "Sn", "Sn", "Pt", "Pt", "Pt", "Pt", "Sn", "Sn", "Sn", "Sn", "Pt", "Pt", "Pt", "Pt", "Sn", "Sn", "Sn", "Sn", "Sn", "Sn", "Sn", "Sn", "Pt", "Pt", "Pt", "Pt", "Sn", "Sn", "Sn", "Sn", "Pt", "Pt", "Pt", "Pt"], "cartesian_positions_angstrom": [[1.278, 3.843, -15.562], [-5.723, 2.432, -15.562], [-1.782, 1.182, -15.439], [-2.604, 5.062, -15.443], [-4.597, 4.684, -12.948], [0.141, 7.377, -12.924], [0.004, 1.504, -12.936], [1.451, 4.182, -12.915], [-3.418, 1.205, -12.905], [-1.132, 5.012, -12.909], [4.604, 4.42, -12.86], [0.015, 7.138, -10.495], [1.531, 4.412, -10.49], [4.612, 4.44, -10.489], [-1.532, 4.452, -10.352], [-3.078, 1.761, -10.344], [-4.606, 4.452, -10.341], [-0.014, 1.779, -10.321], [-1.533, 6.246, -9.791], [1.521, 6.203, -9.784], [3.081, 3.57, -9.77], [-3.068, 3.546, -9.759], [-1.543, 0.87, -9.75], [-0.003, 3.554, -9.748], [-6.149, 3.56, -9.746], [-1.537, 6.229, -7.894], [1.53, 6.212, -7.892], [3.079, 3.563, -7.885], [0.004, 3.557, -7.864], [-1.542, 0.878, -7.863], [-6.152, 3.553, -7.862], [-3.073, 3.552, -7.86], [-3.073, 5.335, -7.258], [-0.006, 5.335, -7.253], [-4.613, 2.659, -7.253], [3.068, 5.331, -7.247], [1.544, 2.669, -7.248], [-1.535, 2.661, -7.248], [-1.538, 7.994, -7.245], [-4.614, 2.663, -5.353], [-3.074, 5.332, -5.356], [-1.536, 2.665, -5.35], [-0.001, 5.332, -5.354], [0.0, -0.0, -5.35], [1.542, 2.666, -5.352], [3.074, 5.33, -5.352], [-6.153, 3.553, -4.721], [3.079, 3.553, -4.721], [-3.076, 3.554, -4.723], [-1.538, 6.218, -4.72], [-1.539, 0.888, -4.72], [0.002, 3.554, -4.722], [1.537, 6.218, -4.72], [-6.153, 3.553, -2.831], [3.077, 3.553, -2.831], [-3.077, 3.553, -2.831], [-1.538, 6.217, -2.831], [-1.538, 0.888, -2.831], [0.0, 3.553, -2.831], [1.538, 6.217, -2.831], [0.0, 1.776, -2.204], [1.538, 4.441, -2.204], [-4.615, 4.441, -2.204], [4.615, 4.441, -2.204], [-3.077, 1.776, -2.204], [-1.538, 4.441, -2.204], [0.0, 7.105, -2.204], [0.0, 1.776, -0.317], [1.538, 4.441, -0.317], [-4.615, 4.441, -0.317], [4.615, 4.441, -0.317], [-3.077, 1.776, -0.317], [-1.538, 4.441, -0.317], [0.0, 7.105, -0.317], [-4.615, 2.664, 0.307], [-3.077, 5.329, 0.307], [-1.538, 2.664, 0.307], [0.0, 5.329, 0.307], [0.0, 0.0, 0.307], [1.538, 2.664, 0.307], [3.077, 5.329, 0.307], [-4.615, 2.664, 2.2], [-3.077, 5.329, 2.2], [-1.538, 2.664, 2.2], [0.0, 5.329, 2.2], [0.0, 0.0, 2.2], [1.538, 2.664, 2.2], [3.077, 5.329, 2.2], [0.0, 1.776, 2.831], [1.538, 4.441, 2.831], [-4.615, 4.441, 2.831], [4.615, 4.441, 2.831], [-3.077, 1.776, 2.831], [-1.538, 4.441, 2.831], [0.0, 7.105, 2.831], [-0.005, 1.762, 4.71], [1.551, 4.44, 4.71], [-4.62, 4.44, 4.722], [4.615, 4.439, 4.718], [-3.072, 1.778, 4.722], [-1.546, 4.449, 4.71], [0.001, 7.098, 4.722], [-6.157, 3.539, 5.357], [3.09, 3.55, 5.366], [-3.084, 3.559, 5.356], [-1.545, 6.226, 5.366], [-1.544, 0.875, 5.367], [0.0, 3.551, 5.28], [1.55, 6.217, 5.357], [-0.0, 3.55, 7.122], [-6.17, 3.547, 7.246], [1.549, 6.2, 7.245], [-3.07, 3.566, 7.245], [3.091, 3.541, 7.266], [-1.553, 0.878, 7.267], [-1.539, 6.23, 7.267], [0.01, 5.31, 7.778], [1.519, 2.661, 7.778], [-1.529, 2.679, 7.779], [-4.615, 2.661, 7.887], [3.06, 5.314, 7.949], [-3.058, 5.316, 7.951], [-0.003, 0.017, 7.95], [1.384, 2.984, 9.61], [-0.201, 5.032, 9.613], [-1.179, 2.64, 9.613], [-4.611, 2.666, 9.748], [2.761, 4.916, 9.827], [-0.199, 0.477, 9.828], [-2.564, 5.261, 9.83], [1.146, 6.16, 11.117], [-6.007, 3.921, 11.118], [-2.826, 3.241, 11.127], [4.612, 4.441, 11.234], [-0.013, 3.552, 12.523], [3.243, 6.246, 12.777], [-0.831, 7.389, 12.769], [-3.95, 5.016, 12.777], [1.444, 1.746, 14.008], [0.835, 5.709, 14.018], [-2.298, 3.196, 14.042], [4.613, 4.44, 14.266], [-1.449, 5.314, 15.3], [2.243, 3.922, 15.293], [-4.631, 2.663, 15.178], [-0.794, 1.413, 15.3], [-2.363, 3.119, 17.169], [1.552, 1.722, 17.186], [0.812, 5.801, 17.181], [4.608, 4.434, 17.126], [-1.531, 5.336, 18.297], [2.315, 3.975, 18.316], [-4.613, 2.657, 18.41], [-0.791, 1.328, 18.297], [-3.841, 4.886, 19.777], [-0.001, 3.545, 19.731], [-0.78, 7.545, 19.763], [3.077, 6.198, 19.778], [-1.536, 5.322, 21.173], [2.299, 3.986, 21.197], [-4.619, 2.658, 21.246], [-0.768, 1.324, 21.173], [-2.284, 3.105, 22.353], [1.516, 1.773, 22.374], [0.752, 5.754, 22.37], [4.62, 4.433, 22.348], [-1.561, 5.314, 24.261], [2.312, 3.991, 24.221], [-4.595, 2.656, 24.212], [-0.8, 1.31, 24.265], [-2.321, 3.095, 25.413], [1.539, 1.76, 25.323], [0.771, 5.771, 25.347], [4.587, 4.417, 25.406], [-3.848, 4.842, 26.929], [0.024, 3.561, 26.833], [-0.789, 7.525, 26.824], [3.077, 6.223, 26.927], [-2.214, 3.107, 28.316], [1.493, 1.732, 28.174], [0.762, 5.797, 28.224], [4.595, 4.413, 28.269]]}, "structure_relaxed_in_r2scan": {"lattice_angstrom": [[6.153, 5.329, 0.0], [-7.692, 2.664, 0.0], [-5.869, -1.124, 45.157]], "species": ["Sn", "Sn", "Sn", "Sn", "Sn", "Pt", "Sn", "Pt", "Sn", "Sn", "Pt", "Si", "Si", "Si", "Si", "Si", "Si", "Si", "C", "C", "C", "C", "C", "C", "C", "Si", "Si", "Si", "Si", "Si", "Si", "Si", "C", "C", "C", "C", "C", "C", "C", "Si", "Si", "Si", "Si", "Si", "Si", "Si", "C", "C", "C", "C", "C", "C", "C", "Si", "Si", "Si", "Si", "Si", "Si", "Si", "C", "C", "C", "C", "C", "C", "C", "Si", "Si", "Si", "Si", "Si", "Si", "Si", "C", "C", "C", "C", "C", "C", "C", "Si", "Si", "Si", "Si", "Si", "Si", "Si", "C", "C", "C", "C", "C", "C", "C", "Si", "Si", "Si", "Si", "Si", "Si", "Si", "C", "C", "C", "C", "C", "C", "C", "Si", "Si", "Si", "Si", "Si", "Si", "Si", "C", "C", "C", "C", "C", "C", "C", "Si", "Si", "Si", "Si", "Si", "Si", "Si", "Pt", "Pt", "Pt", "Pt", "Sn", "Sn", "Sn", "Sn", "Pt", "Pt", "Pt", "Pt", "Sn", "Sn", "Sn", "Sn", "Sn", "Sn", "Sn", "Sn", "Pt", "Pt", "Pt", "Pt", "Sn", "Sn", "Sn", "Sn", "Pt", "Pt", "Pt", "Pt", "Sn", "Sn", "Sn", "Sn", "Sn", "Sn", "Sn", "Sn", "Pt", "Pt", "Pt", "Pt", "Sn", "Sn", "Sn", "Sn", "Pt", "Pt", "Pt", "Pt"], "cartesian_positions_angstrom": [[1.284, 3.825, -15.576], [-5.707, 2.415, -15.587], [-1.817, 1.18, -15.508], [-2.591, 5.037, -15.538], [-4.631, 4.646, -12.94], [0.126, 7.383, -12.915], [-0.019, 1.521, -12.905], [1.457, 4.164, -12.903], [-3.44, 1.186, -12.905], [-1.131, 5.003, -12.907], [4.622, 4.405, -12.811], [0.013, 7.135, -10.484], [1.538, 4.415, -10.475], [4.618, 4.435, -10.44], [-1.525, 4.448, -10.349], [-3.079, 1.752, -10.346], [-4.616, 4.458, -10.343], [-0.018, 1.781, -10.313], [-1.526, 6.239, -9.777], [1.521, 6.204, -9.777], [3.085, 3.572, -9.758], [-3.069, 3.548, -9.776], [-1.544, 0.87, -9.738], [0.004, 3.559, -9.742], [-6.152, 3.561, -9.744], [-1.533, 6.23, -7.884], [1.531, 6.214, -7.89], [3.081, 3.567, -7.877], [0.007, 3.559, -7.862], [-1.543, 0.882, -7.854], [-6.151, 3.558, -7.865], [-3.07, 3.555, -7.868], [-3.072, 5.335, -7.252], [-0.003, 5.335, -7.244], [-4.611, 2.664, -7.25], [3.07, 5.334, -7.235], [1.546, 2.671, -7.24], [-1.535, 2.665, -7.241], [-1.536, 7.997, -7.237], [-4.613, 2.664, -5.355], [-3.075, 5.331, -5.356], [-1.538, 2.666, -5.35], [-0.001, 5.333, -5.353], [0.001, 0.001, -5.349], [1.541, 2.667, -5.351], [3.074, 5.331, -5.349], [-6.151, 3.554, -4.717], [3.079, 3.554, -4.716], [-3.076, 3.555, -4.718], [-1.538, 6.218, -4.716], [-1.538, 0.89, -4.715], [0.001, 3.555, -4.717], [1.537, 6.219, -4.715], [-6.153, 3.553, -2.831], [3.077, 3.553, -2.831], [-3.077, 3.553, -2.831], [-1.538, 6.217, -2.831], [-1.538, 0.888, -2.831], [0.0, 3.553, -2.831], [1.538, 6.217, -2.831], [0.0, 1.776, -2.204], [1.538, 4.441, -2.204], [-4.615, 4.441, -2.204], [4.615, 4.441, -2.204], [-3.077, 1.776, -2.204], [-1.538, 4.441, -2.204], [0.0, 7.105, -2.204], [0.0, 1.776, -0.317], [1.538, 4.441, -0.317], [-4.615, 4.441, -0.317], [4.615, 4.441, -0.317], [-3.077, 1.776, -0.317], [-1.538, 4.441, -0.317], [0.0, 7.105, -0.317], [-4.615, 2.664, 0.307], [-3.077, 5.329, 0.307], [-1.538, 2.664, 0.307], [0.0, 5.329, 0.307], [0.0, 0.0, 0.307], [1.538, 2.664, 0.307], [3.077, 5.329, 0.307], [-4.615, 2.664, 2.2], [-3.077, 5.329, 2.2], [-1.538, 2.664, 2.2], [0.0, 5.329, 2.2], [0.0, 0.0, 2.2], [1.538, 2.664, 2.2], [3.077, 5.329, 2.2], [0.0, 1.776, 2.831], [1.538, 4.441, 2.831], [-4.615, 4.441, 2.831], [4.615, 4.441, 2.831], [-3.077, 1.776, 2.831], [-1.538, 4.441, 2.831], [0.0, 7.105, 2.831], [-0.004, 1.76, 4.713], [1.551, 4.444, 4.713], [-4.621, 4.439, 4.725], [4.614, 4.44, 4.718], [-3.075, 1.78, 4.725], [-1.551, 4.45, 4.713], [0.002, 7.1, 4.725], [-6.156, 3.538, 5.358], [3.089, 3.551, 5.362], [-3.089, 3.559, 5.359], [-1.546, 6.229, 5.362], [-1.547, 0.874, 5.363], [-0.002, 3.551, 5.272], [1.55, 6.22, 5.36], [-0.004, 3.549, 7.11], [-6.168, 3.543, 7.255], [1.546, 6.206, 7.257], [-3.08, 3.562, 7.256], [3.09, 3.541, 7.264], [-1.555, 0.874, 7.266], [-1.543, 6.232, 7.265], [0.006, 5.308, 7.762], [1.513, 2.66, 7.762], [-1.532, 2.678, 7.763], [-4.619, 2.66, 7.92], [3.055, 5.311, 7.952], [-3.059, 5.316, 7.946], [-0.004, 0.02, 7.949], [1.371, 2.976, 9.589], [-0.206, 5.035, 9.592], [-1.204, 2.633, 9.594], [-4.629, 2.649, 9.805], [2.759, 4.892, 9.834], [-0.202, 0.497, 9.831], [-2.554, 5.249, 9.83], [1.132, 6.089, 11.146], [-6.033, 3.961, 11.143], [-2.81, 3.243, 11.129], [4.628, 4.44, 11.211], [0.023, 3.573, 12.498], [3.252, 6.236, 12.748], [-0.83, 7.388, 12.761], [-3.949, 5.032, 12.748], [1.464, 1.764, 14.036], [0.846, 5.729, 14.061], [-2.266, 3.21, 13.987], [4.625, 4.441, 14.269], [-1.456, 5.309, 15.285], [2.274, 3.936, 15.291], [-4.583, 2.686, 15.181], [-0.8, 1.421, 15.265], [-2.359, 3.119, 17.158], [1.498, 1.709, 17.142], [0.773, 5.79, 17.14], [4.6, 4.438, 17.136], [-1.544, 5.334, 18.303], [2.28, 3.96, 18.265], [-4.638, 2.652, 18.332], [-0.809, 1.33, 18.318], [-3.842, 4.884, 19.755], [0.009, 3.542, 19.754], [-0.779, 7.548, 19.756], [3.072, 6.195, 19.765], [-1.524, 5.324, 21.176], [2.32, 3.988, 21.183], [-4.618, 2.656, 21.182], [-0.755, 1.314, 21.202], [-2.311, 3.104, 22.33], [1.536, 1.771, 22.362], [0.761, 5.755, 22.354], [4.614, 4.417, 22.367], [-1.547, 5.298, 24.285], [2.317, 3.991, 24.238], [-4.587, 2.653, 24.236], [-0.79, 1.326, 24.255], [-2.317, 3.082, 25.431], [1.546, 1.762, 25.304], [0.785, 5.767, 25.336], [4.602, 4.43, 25.38], [-3.845, 4.85, 26.924], [0.042, 3.557, 26.856], [-0.774, 7.531, 26.818], [3.08, 6.231, 26.949], [-2.207, 3.134, 28.316], [1.526, 1.729, 28.172], [0.768, 5.808, 28.225], [4.612, 4.426, 28.23]]}}], "notes_on_the_results": {"notes": ["the search could add or remove atoms at the chemical potentials given, as if from a reservoir, and the interface energy includes what that gained; had the two crystals been their only source, with pure elements left over, the same cells would give 1.86 J/m², or less if those elements reacted in turn"]}, "run_times": ["structure search with the learned potential PET-MAD, 2 runs (182 to 233 atoms): 802 to 893 s each on 16 vCPUs (AMD EPYC, Intel Xeon).", "r²SCAN relaxation in our DFT code, 2 runs (182 to 233 atoms): 177 to 296 s each on 16 vCPUs (Intel Xeon).", "r²SCAN single point in our DFT code (233 atoms): 429 s on 60 vCPUs (AMD EPYC).", "r²SCAN single point in our DFT code (182 atoms): 398 s on 16 vCPUs (Intel Xeon)."]}